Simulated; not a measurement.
{"formula": "Ti9ZnBi2", "space_group": "P4/mmm", "property": "Bader charges", "method": {"name": "r²SCAN, with Bader's analysis of the density", "program": "our DFT code", "known_error": "In our tests on over 100 crystals, our DFT code's and VASP's mean charges of an element differed by 0.01 e in the median, and by about 0.3 e at most, in perchlorates, where our DFT code's match a calculation with all the electrons."}, "notes": ["Sites are numbered by element in the order of the structure's list, and are given only where an element's atoms differ by 0.05 e or more.", "A Bader charge is not an oxidation state: in a salt it's usually smaller, and in an alloy it also counts how the atoms share the space.", "Our own script averages the atoms' charges, and gives any maximum of the density on a bond between two like atoms of a non-metal or metalloid to those atoms.", "Electrons between the atoms, as in an electride, count as an atom's unless the density has a maximum there.", "The values leave out spin–orbit coupling.", "The remaining notes are on the crystal's structure and ground state.", "r²SCAN can give a metal moments that are too large, or that the real one lacks, and can choose the wrong order."], "caution": "The crystal's structure or ground state is in some doubt; see the notes after the results.", "values": {"mean_charges_e": {"Ti": 0.53, "Zn": -1.57, "Bi": -1.62}, "charges_of_unlike_sites_e": {"Ti1": 0.44, "Ti2": 0.55, "Ti3": 0.57, "Ti4": 0.53}, "mean_basin_volumes_Å3": {"Ti": 14.9, "Zn": 21.8, "Bi": 29.9}}, "structure": {"cell": {"a": 4.096, "c": 12.886}, "sites": [["Ti", "1a", 0, 0, 0], ["Ti", "2e", 0, 0.5, 0.5], ["Ti", "2g", 0, 0, 0.326], ["Ti", "4i", 0, 0.5, 0.1522], ["Zn", "1c", 0.5, 0.5, 0], ["Bi", "2h", 0.5, 0.5, 0.3274]], "relaxed_in": "r²SCAN", "starting_structure": "a calculated one from the Alexandria database"}, "ground_state": {"method": "r²SCAN", "program": "our DFT code", "energy_above_hull_meV_per_atom": 57, "magnetic_order": "antiferromagnetic"}, "notes_on_the_results": {"notes": ["The remaining notes are on the crystal's structure and ground state.", "In its magnetic order, a distortion strains the crystal by up to 1.0% and shifts atoms by up to 0.05 Å, which is averaged out in the structure that is given."]}, "run_times": {"this_property": ["Our DFT code, r²SCAN single point with Bader charges (24 atoms, 216 k-points, spin-polarised): 3.6 min on 16 vCPUs (AMD EPYC)."]}}